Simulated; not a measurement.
{"formula": "MgAs2", "space_group": "I4_122", "property": "surface energy and band edges", "of": {"face": "(2 1 1)", "terminations": ["half a plane of As, with MgAs at 0.75 Å beneath it as cut", "half a plane of As, with Mg at 1.37 Å beneath it as cut"]}, "method": {"name": "r²SCAN on a slab, with HSE06 for the band edges that are marked so", "program": "dft", "known_error": "In our tests on ten faces, ionisation energies were on average 0.4 eV off in HSE06 and 0.8 in r²SCAN, and up to 1.1 and 1.7 too low (MgO), and seven faces' affinities 0.3 and 0.4 eV off on average, and up to 0.9 and 1.2; the surface energy is untested."}, "notes": ["The band edges are the crystal's own, and leave out the face's states in the gap, which either side may hold.", "The cut leaves half of one plane on each side, and a face that ends in a whole plane can have very different values.", "The cut breaks 5.8 Mg–As (2.67 Å) and 3.9 As–As (2.46 Å) bonds per nm², for the two new faces together.", "The slab's two sides differ, so its energy and stress are their means, and any pair of numbers is in the order of the terminations.", "The slab is bare and stoichiometric. A learned potential (PET-OMat) chose its cut and starting positions, from which r²SCAN relaxed it, with its middle held. A reconstruction may have been missed.", "The remaining notes are on the crystal's structure and ground state.", "The gap in r²SCAN is typically 20 to 30% too narrow, by our tests."], "caution": "Some of these results are doubtful; see the notes after them.", "structure": {"cell": {"a": 7.945, "c": 4.602}, "sites": [["Mg", "4a", 0, 0, 0], ["As", "8f", 0.4432, 0.25, 0.125]], "relaxed_in": "r²SCAN", "starting_structure": "a calculated one from the Alexandria database", "slab": {"atoms": 84, "thickness_A": 19.7, "surface_cell": {"a": 6.07, "b": 17.03, "gamma": 87.2}}}, "values": {"mean_surface_energy_J_per_m2": 0.71, "ionisation_energy_eV": [5.05, 5.46], "electron_affinity_eV": [3.87, 4.28], "ionisation_energy_hse06_eV": [5.27, 5.69], "electron_affinity_hse06_eV": [3.78, 4.21], "filled_surface_states_above_valence_top_eV": 0.59, "empty_surface_states_below_conduction_bottom_eV": 0.45, "mean_tensile_surface_stress_averaged_over_directions_N_per_m": 0.4, "outer_atoms_move_out_from_slab_middle_A": [{"As": 0.03}, {"As": -2.29}]}, "ground_state": {"method": "r²SCAN", "program": "dft", "energy_above_hull_meV_per_atom": 46, "magnetic_order": "none"}, "notes_on_the_results": {"notes": ["Relaxing forms new As–As bonds of 2.35 Å in place of severed ones.", "It moves As atoms by up to 2.8 Å, so the values are of a face that has rearranged, and may no longer end as it was cut.", "The slab has a gap of at most 0.2 eV, because its faces have states of their own or charge passes between them. Moments or a larger reconstruction could widen the gap and lower the energy.", "Another cut of this face gives 0.67 J/m², as the mean of its two sides.", "The remaining notes are on the crystal's structure and ground state.", "Only estimates put some other structures of this formula higher, so one may still be lower. They rest on stored DFT results in the DFT code's r²SCAN+rVV10, shifted by a fit to the scale of the DFT code's r²SCAN. Only the shift depends on structures that a learned potential relaxed."]}, "run_times": {"this_property": ["The learned potential PET-OMat, first guess at the structure, which DFT may not use (6 atoms): 7 s on 4 vCPUs (AMD EPYC).", "The learned potential PET-OMat, screening and relaxations of candidate slabs, 3 runs (at most 128 atoms): from 57 s (1 face) to 7.5 min (13 faces) on 16 vCPUs (AMD EPYC), summing to 9.4 min.", "r²SCAN single point, 10 runs (cell with vacuum): from 19 s (30 atoms, 12 k-points) to 4.7 min (84 atoms, 36 k-points) on 16 vCPUs (AMD EPYC), summing to 14 min.", "r²SCAN single point, 11 runs: from 5 s (6 atoms, 108 k-points) to 4.9 min (12 atoms, 864 k-points) on 4 vCPUs, summing to 21 min.", "r²SCAN single point, 2 runs (cell with vacuum): 4 s (48 atoms, 12 k-points) and 10 s (84 atoms, 36 k-points) on one H100 GPU.", "r²SCAN relaxation in a fixed cell, 3 runs (6 k-points, cell with vacuum): from 75 s (30 atoms, 7 steps) to 2.8 min (36 atoms, 5 steps) on 4 vCPUs, summing to 6.6 min.", "r²SCAN single point, 4 runs: from 15 s (6 atoms, 240 k-points) to 2.3 min (30 atoms, 20 k-points, cell with vacuum) on 4 vCPUs, summing to 3.8 min.", "r²SCAN single point, 2 runs (cell with vacuum): 17 s (36 atoms, 12 k-points) and 2.0 min (48 atoms, 16 k-points) on 16 vCPUs (AMD EPYC).", "r²SCAN relaxation in a fixed cell, 5 runs (cell with vacuum): from 52 s (42 atoms, 12 k-points, 6 steps) to 3.9 min (84 atoms, 18 k-points, 6 steps) on 16 vCPUs (AMD EPYC), summing to 12 min.", "r²SCAN relaxation in a fixed cell, 2 runs (cell with vacuum): 1.8 min (48 atoms, 6 k-points, 4 steps) and 4.6 min (60 atoms, 3 k-points, 12 steps) on 4 vCPUs.", "r²SCAN single point with band energies, 4 runs (cell with vacuum): from 64 s (48 atoms, 12 k-points, bands at 20 k-points) to 6.7 min (84 atoms, 36 k-points, bands at 17 k-points) on 16 vCPUs (AMD EPYC), summing to 13 min.", "r²SCAN single point with band energies, 2 runs (6 atoms, bands at 1 k-point): 3 s (45 k-points) and 6 s (6×6×6 k-mesh) on 4 vCPUs (AMD EPYC).", "HSE06 single point with band energies (6 atoms, 6×6×6 k-mesh, bands at 2 k-points): 32 s on 16 vCPUs (AMD EPYC).", "HSE06 single point, 4 runs (cell with vacuum): from 55 s (36 atoms, 4 k-points) to 16 min (60 atoms, 8 k-points) on 16 vCPUs (AMD EPYC), summing to 23 min.", "Together these used 23 vCPU-hours and 14 s of an H100.", "These runs were for 4 cuts of its faces together."]}}